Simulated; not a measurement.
{"formula": "CaAl4O7", "space_group": "Pmn2_1", "property": "orbital make-up of the electronic states", "method": {"name": "r²SCAN, with Löwdin's projections of the states", "program": "our DFT code", "known_error": "In our tests on 61 crystals, our DFT code and VASP agreed within 0.05 eV on a centre and 1 point on a share nine times in ten, but another choice of orbitals often changes a share by 10 to 60% of itself, and typically moves a centre by 0.1 eV, or by 0.3 for an early metal's d and 0.7 for a metal's p."}, "notes": ["Our DFT code projects the states on free atoms' orbitals, made orthogonal by Löwdin's method, and our own script averages over energy, so counts and shares are approximate.", "A shell's centre is the mean energy of the middle 80% of its filled states, over all its element's atoms, and its marks are the means around their 10% and 90% points. Its count includes its share of the bonds, so a formally empty shell has one too.", "What a shell has below the lowest energy that is counted, as in the 2s bands of N, O and F, is left out, so its count can be short.", "Energies are from the valence-band top, and states are counted down to −12 eV. A shell may have gaps between its marks, so its centre is a mean and needn't be a level. Weight in a distant band can pull a mark far out, and the centre too.", "The shares of the highest filled and the lowest empty state are means over any states that are degenerate with them. Those within 0.3 eV can differ, since a flatter band nearby can outweigh that state.", "The empty d shell of Ca is projected on for the shares, and not for the counts.", "The d shell of Ca is wide enough to take in part of the neighbours' states, so its weight in the filled states can be too high.", "The remaining notes are on the crystal's structure and ground state.", "The gap in r²SCAN is typically 20 to 30% too narrow, by our tests."], "caution": "Some of these results are doubtful; see the notes after them.", "structure": {"cell": {"a": 12.684, "b": 5.12, "c": 4.906}, "sites": [["Ca", "2a", 0, 0.1583, 0], ["Al", "4b", 0.1191, 0.6723, 0.3609], ["Al", "4b", 0.2487, 0.1747, 0.3476], ["O", "2a", 0, 0.7952, 0.2428], ["O", "4b", 0.1323, 0.3427, 0.2716], ["O", "4b", 0.1339, 0.7286, 0.706], ["O", "4b", 0.2233, 0.8588, 0.2026]], "relaxed_in": "r²SCAN", "starting_structure": "a calculated one from the Alexandria database"}, "values": {"filled_shells": {"Al 3p": {"electrons_per_atom": 0.7, "centre_eV": -3.04, "lower_mark_eV": -4.8, "upper_mark_eV": -1.1}, "O 2p": {"electrons_per_atom": 5.2, "centre_eV": -2.07, "lower_mark_eV": -4.6, "upper_mark_eV": -0.4}}, "shares_within_0.3_eV_of_the_valence_band_top_percent": {"O 2p": 95, "Al 3p": 2, "Ca 3d": 1, "the rest": 2}, "shares_within_0.3_eV_of_the_conduction_band_bottom_percent": {"Al 3p": 4, "O 2p": 3, "Ca 3d": 2, "the rest": 91}, "shares_of_the_highest_filled_state_percent": {"O 2p": 97, "Al 3p": 1, "the rest": 2}, "shares_of_the_lowest_empty_state_percent": {"Ca 3d": 2, "Al 3p": 1, "the rest": 97}}, "ground_state": {"method": "r²SCAN", "program": "our DFT code", "energy_above_hull_meV_per_atom": 113, "magnetic_order": "none"}, "notes_on_the_results": {"notes": ["The rest of the states lies in shells that aren't named, such as most elements' outer s, or in no orbital, as between the atoms. At the conduction-band bottom it is so large that the named shells are a poor description. Most metals' empty p shells aren't projected on, so their neighbours' counts and shares take in part of that weight.", "The remaining notes are on the crystal's structure and ground state.", "Another structure of this formula, a measured one (COD 3500014) in space group C2/c, lies 110 meV per atom below the crystal."]}, "run_times": {"this_property": ["Our DFT code, r²SCAN single point with density of states, 2 runs (24 atoms, 75 k-points, 660-point k-mesh for the density of states): 44 to 49 s each on 16 vCPUs (AMD EPYC).", "Of these, the runs added for the analysis of the shells (methods run: r²SCAN) used 12 vCPU-minutes.", "Of these, the runs added for the analysis of the band edges (methods run: r²SCAN) used 13 vCPU-minutes.", "A calculation may also rest on runs that weren't added for it."]}}